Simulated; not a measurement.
{"formula": "C10H13NO3", "space_group": "P-1", "property": "electric field gradients and quadrupole couplings", "method": {"name": "r²SCAN+rVV10", "program": "dft", "known_error": "In our tests on 74 crystals, 83 quadrupole couplings of various elements lay typically 10% from the measured ones, and within 25% four times in five, though small ones can be far off."}, "notes": ["The gradients are for atoms at rest. Vzz is the tensor's principal value of largest size. A coupling is the size of eQVzz/h, for the isotope's tabulated quadrupole moment Q (Stone, IAEA, INDC(NDS)-0833, 2021). A site's number counts its element's sites in the structure's order.", "Our tests had no ²H, and no ¹⁴N in a molecule. Where water or a CH₃, NH₃ or NH₄ group turns, a measured coupling is an average, and can be far smaller.", "The remaining notes are on the crystal's structure and ground state.", "In a crystal of molecules, the gap in r²SCAN+rVV10 was typically 35 to 45% narrower than by G₀W₀ in our tests."], "caution": "Some of these results are doubtful; see the notes after them.", "values": {"sites": {"C1": {"Vzz_1e21_V_per_m2": 0.92, "asymmetry": 0.35}, "C2": {"Vzz_1e21_V_per_m2": 2.96, "asymmetry": 0.29}, "C3": {"Vzz_1e21_V_per_m2": 3.32, "asymmetry": 0.07}, "C4": {"Vzz_1e21_V_per_m2": 3.39, "asymmetry": 0.24}, "C5": {"Vzz_1e21_V_per_m2": 2.41, "asymmetry": 0.34}, "C6": {"Vzz_1e21_V_per_m2": 3.39, "asymmetry": 0.05}, "C7": {"Vzz_1e21_V_per_m2": 2.35, "asymmetry": 0.26}, "C8": {"Vzz_1e21_V_per_m2": -2.74, "asymmetry": 0.13}, "C9": {"Vzz_1e21_V_per_m2": 2.96, "asymmetry": 0.43}, "C10": {"Vzz_1e21_V_per_m2": -2.91, "asymmetry": 0.41}, "H1": {"Vzz_1e21_V_per_m2": 2.71, "asymmetry": 0.04, "isotope": "2H", "quadrupole_coupling_size_MHz": 0.188, "highest_NQR_line_MHz": 0.142}, "H2": {"Vzz_1e21_V_per_m2": 2.83, "asymmetry": 0.07, "isotope": "2H", "quadrupole_coupling_size_MHz": 0.195, "highest_NQR_line_MHz": 0.15}, "H3": {"Vzz_1e21_V_per_m2": 2.81, "asymmetry": 0.06, "isotope": "2H", "quadrupole_coupling_size_MHz": 0.194, "highest_NQR_line_MHz": 0.148}, "H4": {"Vzz_1e21_V_per_m2": 2.82, "asymmetry": 0.06, "isotope": "2H", "quadrupole_coupling_size_MHz": 0.195, "highest_NQR_line_MHz": 0.149}, "H5": {"Vzz_1e21_V_per_m2": 3.42, "asymmetry": 0.11, "isotope": "2H", "quadrupole_coupling_size_MHz": 0.236, "highest_NQR_line_MHz": 0.184}, "H6": {"Vzz_1e21_V_per_m2": 2.74, "asymmetry": 0.04, "isotope": "2H", "quadrupole_coupling_size_MHz": 0.189, "highest_NQR_line_MHz": 0.144}, "H7": {"Vzz_1e21_V_per_m2": 3.21, "asymmetry": 0.14, "isotope": "2H", "quadrupole_coupling_size_MHz": 0.222, "highest_NQR_line_MHz": 0.174}, "H8": {"Vzz_1e21_V_per_m2": 3.45, "asymmetry": 0.11, "isotope": "2H", "quadrupole_coupling_size_MHz": 0.239, "highest_NQR_line_MHz": 0.186}, "H9": {"Vzz_1e21_V_per_m2": 2.89, "asymmetry": 0.08, "isotope": "2H", "quadrupole_coupling_size_MHz": 0.2, "highest_NQR_line_MHz": 0.154}, "H10": {"Vzz_1e21_V_per_m2": 2.88, "asymmetry": 0.06, "isotope": "2H", "quadrupole_coupling_size_MHz": 0.199, "highest_NQR_line_MHz": 0.152}, "H11": {"Vzz_1e21_V_per_m2": 3.39, "asymmetry": 0.11, "isotope": "2H", "quadrupole_coupling_size_MHz": 0.234, "highest_NQR_line_MHz": 0.182}, "H12": {"Vzz_1e21_V_per_m2": 2.8, "asymmetry": 0.04, "isotope": "2H", "quadrupole_coupling_size_MHz": 0.194, "highest_NQR_line_MHz": 0.148}, "H13": {"Vzz_1e21_V_per_m2": 2.74, "asymmetry": 0.1, "isotope": "2H", "quadrupole_coupling_size_MHz": 0.189, "highest_NQR_line_MHz": 0.147}, "O1": {"Vzz_1e21_V_per_m2": -13.0, "asymmetry": 0.79, "isotope": "17O", "quadrupole_coupling_size_MHz": 8.07, "highest_NQR_line_MHz": 2.21}, "O2": {"Vzz_1e21_V_per_m2": -12.6, "asymmetry": 0.91, "isotope": "17O", "quadrupole_coupling_size_MHz": 7.78, "highest_NQR_line_MHz": 2.09}, "O3": {"Vzz_1e21_V_per_m2": 26.5, "asymmetry": 0.37, "isotope": "17O", "quadrupole_coupling_size_MHz": 16.4, "highest_NQR_line_MHz": 4.79}, "N": {"Vzz_1e21_V_per_m2": 4.57, "asymmetry": 0.52, "Vzz_axis": "towards a neighbouring O", "isotope": "14N", "quadrupole_coupling_size_MHz": 2.26, "highest_NQR_line_MHz": 1.99}}}, "structure": {"cell": {"a": 6.517, "b": 8.689, "c": 8.918, "alpha": 107.02, "beta": 109.54, "gamma": 93.6}, "sites": [["C", "2i", 0.1199, 0.0282, 0.2033], ["C", "2i", 0.1549, 0.7634, 0.3552], ["C", "2i", 0.1708, 0.6417, 0.4263], ["C", "2i", 0.2092, 0.0599, 0.3889], ["C", "2i", 0.2215, 0.9299, 0.4569], ["C", "2i", 0.2551, 0.681, 0.6025], ["C", "2i", 0.2834, 0.2169, 0.5016], ["C", "2i", 0.305, 0.9655, 0.6347], ["C", "2i", 0.3222, 0.8415, 0.7068], ["C", "2i", 0.3639, 0.2487, 0.6753], ["H", "2i", 0.0491, 0.0413, 0.856], ["H", "2i", 0.0923, 0.7316, 0.219], ["H", "2i", 0.1177, 0.1433, 0.1776], ["H", "2i", 0.1153, 0.5154, 0.3441], ["H", "2i", 0.1213, 0.36, 0.0699], ["H", "2i", 0.2198, 0.9574, 0.1416], ["H", "2i", 0.2011, 0.543, 0.9813], ["H", "2i", 0.2914, 0.7151, 0.99], ["H", "2i", 0.2818, 0.32, 0.4567], ["H", "2i", 0.2666, 0.5856, 0.659], ["H", "2i", 0.319, 0.3036, 0.013], ["H", "2i", 0.3883, 0.8754, 0.8428], ["H", "2i", 0.4257, 0.3706, 0.7671], ["O", "2i", 0.1562, 0.6322, 0.9371], ["O", "2i", 0.2715, 0.3964, 0.0784], ["O", "2i", 0.4433, 0.1595, 0.9044], ["N", "2i", 0.3716, 0.1276, 0.7397]], "relaxed_in": "r²SCAN+rVV10", "starting_structure": "a measured one from the Crystallography Open Database"}, "ground_state": {"method": "r²SCAN+rVV10", "program": "dft", "energy_above_hull_meV_per_atom": 186, "magnetic_order": "none"}, "notes_on_the_results": {"notes": ["By Löwdin's projections, N's p orbital along the axis of Vzz holds 1.03 electrons, and the two across it 1.28 each on average. These counts move charge from anions to cations, so they compare only between sites with like neighbours, and to about 0.03 electron. In our tests such counts followed large changes of a gradient, but not always those of about 10%.", "Where the asymmetry is near 1, Vzz's sign and axis say little.", "The remaining notes are on the crystal's structure and ground state.", "Its volume ends 6% smaller than in the measured structure from which it began. The calculation leaves out thermal and zero-point expansion."]}, "run_times": {"this_property": ["r²SCAN+rVV10 single point with electric field gradients (54 atoms, 96 k-points): 25 s on 16 vCPUs (Intel Xeon).", "r²SCAN+rVV10 single point (54 atoms, 96 k-points): 37 s on 16 vCPUs (Intel Xeon).", "Together these used 17 vCPU-minutes."]}}